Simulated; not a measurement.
{"formula": "K3USb3Se8", "space_group": "R-3m", "property": "effective masses", "method": {"name": "r²SCAN+rVV10 without spin–orbit coupling or phonons, as the bare bands' conductivity masses, averaged over each edge's carriers at 300 K", "program": "The DFT code and BoltzTraP2 26.3.1", "known_error": "We have no test on magnets or on bands as narrow as its holes', whose masses depend strongly on the functional, and whose real carriers often hop as small polarons."}, "notes": ["A carrier's mass is the harmonic mean over directions.", "The distance to the next band is the least at one k-point, among the states within 0.1 eV of the edge.", "The masses are averaged over magnetic domains.", "The moments are held in their order, which a real crystal may have lost at 300 K. Another order, even of nearly the same energy, can halve or double a heavy mass.", "Values are capped at 50 mₑ. A heavier mass is only rough, and the interpolation's noise can make it far too light.", "In reality an actinide's 5f bands are much changed by spin–orbit coupling and by correlation, which are left out, so the figures for any edge that is made of them are only a rough guide.", "The remaining notes are on the crystal's structure and ground state.", "A partly filled 5f shell has several states in r²SCAN, and a calculation can end in one that is up to 0.1 eV per atom above the lowest, with another gap and another ranking of the magnetic orders.", "The ground state's moments on uranium are the spins alone, without the orbital moments that spin–orbit coupling brings. The real moments on uranium, and their order, may be quite different, or they may vanish.", "r²SCAN puts the filled 5f levels of uranium too high and the empty ones too low, so the real gap may be much wider than r²SCAN's.", "The ground state's band edges weren't searched for again with spin–orbit coupling, so its gap with that may be too wide. The ground state's two gaps alone don't show whether spin–orbit coupling has inverted the bands.", "With spin–orbit coupling a gap in r²SCAN+rVV10 is usually too narrow, unless the bands are inverted, so it needn't be nearer the real one than the gap without.", "r²SCAN+rVV10 can choose the wrong magnetic order, or give one to a crystal that really has none."], "caution": "Some of these results are doubtful; see the notes after them.", "structure": {"cell": {"a": 8.324, "c": 23.041}, "sites": [["K", "9d", 0.5, 0, 0.5], ["U", "3a", 0, 0, 0], ["Sb", "9e", 0.5, 0, 0], ["Se", "6c", 0, 0, 0.2632], ["Se", "18h", 0.1651, 0.8349, 0.0681]], "relaxed_in": "r²SCAN+rVV10", "starting_structure": "a calculated one from the Alexandria database"}, "values": {"electron_mass_mₑ": 1.6, "electron_masses_by_direction_mₑ": {"in the ab plane": 1.1, "along c": 7.2}, "electron_density_of_states_mass_mₑ": 1.2, "effective_density_of_conduction_states_at_300_K_per_cm3": 3.4e+19, "distance_to_the_next_conduction_band_of_its_spin_eV": 0.05, "hole_mass_mₑ": 7.2, "hole_masses_by_direction_mₑ": {"in the ab plane": 4.8, "along c": "over 50"}, "hole_density_of_states_mass_mₑ": 8.0, "effective_density_of_valence_states_at_300_K_per_cm3": 5.7e+20, "distance_to_the_next_valence_band_of_its_spin_eV": 0.0}, "ground_state": {"method": "r²SCAN+rVV10", "program": "dft", "energy_above_hull_meV_per_atom": 23, "magnetic_order": "antiferromagnetic"}, "notes_on_the_results": {"notes": ["Holes: 4.85 mₑ in the ab plane and 210 along c, with a harmonic mean of 7.19. Their density-of-states mass, with all bands and valleys, is 8.04 mₑ. At the edge's own wavevector, the next band of its spin lies 0.08 eV lower. Among the states within 0.1 eV of the edge, that vertical distance falls to zero.", "The gap of these bands, 0.87 eV, is well under HSE06's, 1.52, so their edges may be other states than the real ones, or have other shapes.", "The magnetic cell is twice as large as the crystal's primitive cell. That folds the bands, so the next band can be the same one, brought from another wavevector.", "The remaining notes are on the crystal's structure and ground state.", "In its magnetic order, a distortion strains the crystal by up to 0.3%, which is averaged out in the structure that is given."]}, "run_times": {"this_property": ["r²SCAN+rVV10 single point with band energies, 7 runs (30 atoms, 48 k-points, spin-polarised): from 79 s (bands at 22 k-points) to 9.3 min (bands at 320 k-points) on 16 vCPUs (Intel Xeon), summing to 32 min.", "BoltzTraP2, band interpolation and Boltzmann transport (30 atoms, 14 bands, 412 irreducible k-points): 10 s on 4 vCPUs (AMD EPYC).", "Together these used 8.5 vCPU-hours."]}}